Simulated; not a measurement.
{"formula": "TaCrNi14", "space_group": "P4/mmm", "property": "electric field gradients and quadrupole couplings", "method": {"name": "r²SCAN", "program": "our DFT code", "known_error": "In our tests on 74 crystals, none a known magnet or with a U, 83 quadrupole couplings lay typically 10% from the measured ones, but small ones can be far off, and in four salts with nearly degenerate d orbitals Fe's Mössbauer splittings were mostly 1.6 to 3 times too large."}, "notes": ["The gradients are for atoms at rest. Vzz is the tensor's principal value of largest size. A coupling is the size of eQVzz/h, for the isotope's tabulated quadrupole moment Q (Stone, IAEA, INDC(NDS)-0833, 2021). A site's number counts its element's sites in the structure's order.", "Spin–orbit coupling is left out, which can move the gradients at and beside Ta. In our tests it moved some heavy elements' by next to nothing, and Bi's in Bi₂Se₃ by over half.", "The gradient at Ni2, Ni3, Ni4 and Ni5 is less sure than the known error says. In our repeats of gradients over 0.3 × 10²¹ V/m² that passed our other checks, our DFT code's and VASP's sizes differed by over a quarter at 17 of 48 sites of Ni and 12 of 44 of Ir, against 4% of all others.", "The remaining notes are on the crystal's structure and ground state.", "r²SCAN puts the magnetic metals Cr, Fe and Co too low in energy beside many of their compounds, so one that has been made can seem unstable, most of all where that element is among its competing phases.", "r²SCAN can give a metal moments that are too large, or that the real one lacks, and can choose the wrong order."], "caution": "Some of these results are doubtful; see the notes after them.", "values": {"sites": {"Ta": {"Vzz_1e21_V_per_m2": -4.18, "asymmetry": 0.0, "isotope": "181Ta", "quadrupole_coupling_size_MHz": 320, "highest_NQR_line_MHz": 68.7}, "Cr": {"Vzz_1e21_V_per_m2": 1.56, "asymmetry": 0.0, "Vzz_axis": "along c", "isotope": "53Cr", "quadrupole_coupling_size_MHz": 5.64, "highest_NQR_line_MHz": 2.82}, "Ni1": {"Vzz_1e21_V_per_m2": null}, "Ni2": {"Vzz_1e21_V_per_m2": -3.42, "asymmetry": 0.0, "isotope": "61Ni", "quadrupole_coupling_size_MHz": 13.4, "highest_NQR_line_MHz": 6.7}, "Ni3": {"Vzz_1e21_V_per_m2": 1.66, "asymmetry": 0.65, "isotope": "61Ni", "quadrupole_coupling_size_MHz": 6.51, "highest_NQR_line_MHz": 3.48}, "Ni4": {"Vzz_1e21_V_per_m2": 3.99, "asymmetry": 0.89, "isotope": "61Ni", "quadrupole_coupling_size_MHz": 15.6, "highest_NQR_line_MHz": 8.79}, "Ni5": {"Vzz_1e21_V_per_m2": -0.91, "asymmetry": 0.23, "isotope": "61Ni", "quadrupole_coupling_size_MHz": 3.58, "highest_NQR_line_MHz": 1.8}}}, "structure": {"cell": {"a": 5.002, "c": 7.054}, "sites": [["Ta", "1a", 0, 0, 0], ["Cr", "1c", 0.5, 0.5, 0], ["Ni", "1b", 0, 0, 0.5], ["Ni", "1d", 0.5, 0.5, 0.5], ["Ni", "2e", 0, 0.5, 0.5], ["Ni", "2f", 0, 0.5, 0], ["Ni", "8r", 0.2522, 0.2522, 0.2568]], "relaxed_in": "r²SCAN", "starting_structure": "a calculated one from the Alexandria database"}, "ground_state": {"method": "r²SCAN", "program": "our DFT code", "energy_above_hull_meV_per_atom": 38, "magnetic_order": "ferrimagnetic", "kind_of_order_is_decided_in_this_method": false}, "notes_on_the_results": {"notes": ["In 10²¹ V/m², Vzz comes out as −0.9 (asymmetry 0.00) at Ni1. That isn't given as a value, since it changes much with the k-points.", "At Cr, a coarser mesh of k-points changes the gradient by 23%.", "By Löwdin's projections, Cr's d orbitals hold 5.14 electrons, and dxy + dx²−y² − (dxz + dyz)/2 − dz² is +0.05, with z along the axis of Vzz. These counts move charge from anions to cations, so they compare only between sites with like neighbours, and to about 0.03 electron. A positive imbalance makes Vzz more positive, but uneven p orbitals, which aren't counted, often outweigh it.", "At Ta, Ni2, Ni3, Ni4 and Ni5, a coarser mesh of k-points may change the gradient by up to a quarter, or by 0.04 × 10²¹ V/m² where it is small.", "The gradients are those of the magnetic state, whose order, uneven filling of the orbitals or slight distortion can give a site a gradient or an asymmetry that the structure's symmetry forbids. Where it makes a site's atoms differ, the largest is given. Vzz runs from +0.07 to +1.56 at Cr, from −4.18 to −2.89 at Ta, from +3.24 to +3.99 at Ni4 and from −0.91 to +0.34 at Ni5. An NQR line leaves out the hyperfine field of that order, which would split it.", "Where the asymmetry is near 1, Vzz's sign and axis say little.", "The remaining notes are on the crystal's structure and ground state.", "The magnetic order is undecided, since the lowest states are too close to rank with confidence.", "In its magnetic order, a distortion shifts atoms by up to 0.01 Å, which is averaged out in the structure that is given."]}, "run_times": {"this_property": ["Our DFT code, r²SCAN single point with electric field gradients, 2 runs (32 atoms, spin-polarised): 1.8 min (144 k-points) and 3.1 min (300 k-points) on 16 vCPUs (AMD EPYC).", "Our DFT code, r²SCAN single point (32 atoms, 432 k-points, spin-polarised): 4.6 min on 16 vCPUs (AMD EPYC).", "Together these used 2.5 vCPU-hours."]}}